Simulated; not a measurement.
{"formula": "NaCa2IO6", "space_group": "P2_1/c", "property": "point defect", "of": {"defect": "Na vacancy"}, "method": {"name": "r²SCAN supercell at one k-point, searched from several starting structures in PBEsol, corrected for its size, and set against HSE06's band edges", "program": "VASP 6.6.1, with our DFT code for the band edges and the permittivity, and pydefect 0.10.1 for the correction"}, "notes": ["Charges from +1 to −1 were calculated, in a supercell of 80 atoms whose images lie 11.0 Å apart. There, at one mean-value k-point, away from Γ, VASP relaxed six defect structures with PBEsol, and then, with r²SCAN, the best at each charge that the defect held. A relaxation stops, often at its first step in the second functional, once it is predicted to gain under 4 meV more in the first or 8 meV in the second, and that gain is counted. One that runs out of steps may have up to 50 meV left. The size correction (after Kumagai and Oba) uses a static permittivity of 8.8 to 12.4 by axis.", "The remaining notes are on the crystal's structure and ground state.", "The gap in r²SCAN is typically 20 to 30% too narrow, by our tests."], "caution": "Some of these results are doubtful; see the notes after them.", "values": {"stable_charges": null, "transition_levels": null, "formation_energy_with_fermi_level_at_valence_band_top_eV": null, "formation_energy_with_fermi_level_in_mid_gap_eV": null}, "structure": {"cell": {"a": 5.517, "b": 5.797, "c": 9.566, "beta": 124.07}, "sites": [["Na", "2a", 0, 0, 0], ["Ca", "4e", 0.2246, 0.0593, 0.7436], ["I", "2d", 0.5, 0, 0.5], ["O", "4e", 0.1769, 0.1749, 0.4543], ["O", "4e", 0.2636, 0.7333, 0.4276], ["O", "4e", 0.3933, 0.0565, 0.2789]], "relaxed_in": "r²SCAN", "starting_structure": "a calculated one from the Materials Project"}, "ground_state": {"method": "r²SCAN", "program": "our DFT code", "energy_above_hull_meV_per_atom": 0, "magnetic_order": "none"}, "notes_on_the_results": {"notes": ["The band edges are HSE06's, by our DFT code, 4.9 eV apart. Aligned by the mean electrostatic potential, HSE06's valence-band top lies 0.84 eV below r²SCAN's, and its conduction-band bottom 0.38 eV above r²SCAN's, whose gap is 3.66 eV with the supercell's settings. These values leave out spin–orbit coupling, which hardly changes the ground state's gap. Unless it is said below, a deep level stays put while those edges move, so its depth changes by that edge's shift.", "The defect's levels aren't settled, since at a charge of +1 a run didn't finish or didn't settle.", "The study goes on without counting those runs of the defect, so none of the numbers below is settled. That leaves no calculated state at a charge of +1, though one there may be stable. It may lie far lower, so any formation energy below may be far too high, and any charge beyond those that were calculated is a guess. As the Fermi level rises through the gap, the defect's charge goes from 0 to −1. (0/−1) lies 1.42 eV above the valence-band top and 3.47 eV below the conduction-band bottom: its hole traps itself on a pair of O that were 2.65 Å apart. That comes from the closed shell's own orbital, counted from the band edge, which avoids the self-interaction that spreads such a carrier. This level moves with that edge, so HSE06's shift is no part of its depth.", "At a charge of −1, its 6 nearest O (at first 2.27 to 2.36 Å away) move about 0.05 Å outwards. At a charge of 0 the defect has the trapped hole. It is shared by two O, which close from 2.65 to 2.32 Å and hold 49% and 42% of its orbital.", "Formation energy, not settled: 1.40 eV with the Fermi level in mid-gap (2.43 eV at the valence-band top and −1.04 eV at the conduction-band bottom), with a chemical potential, counted from the element at 0 K, of −2.18 eV for Na, in equilibrium with I₂ gas at 1000 K and 1 bar, solid Na₅IO₆ from the Materials Project and solid CaO from the Materials Project. By these energies the crystal can't form from I₂ and O₂ at 1000 K and 1 bar (−1.06 eV for I and −1.10 eV for O), so the growth that needs the least of those gases is taken, whether or not it is the best. Where the energy is below zero, the defect would form until it had moved the Fermi level.", "At a charge of 0 the defect can capture an electron from the conduction-band bottom, which frees 3.47 eV. Its luminescence isn't settled, since its levels aren't, so these numbers are only for information. The atoms then move, by 3.2 amu^½ Å in mass-weighted distance, and give 1.46 eV to phonons, so the emission peaks at 2.01 eV. Of that relaxation, 0.39 eV is the correction for the cell's size, mostly for the ions' polarisation beyond it. The motion and its forces are only those within the cell. By the forces that set off that motion, the phonons' mean energy is 56 meV, and so the Huang–Rhys factor is 26. That makes the band 0.67 eV wide at half its height in the cold, and 0.76 eV at 300 K. The two states' parabolas cross 0.69 eV up, which is the classical barrier to capture without light. Any error in HSE06's gap passes into these energies.", "At a charge of +1 at least one starting structure didn't settle, or rearranged the whole cell, and is left out."], "on_the_method": {"known_error": "This sort of defect wasn't checked systematically, but donors' levels deeper than 0.1 eV were 0.4 eV from measured ones on average, and anion vacancies' 0.6 eV; formation energies were 0.5 eV off for Schottky and Frenkel pairs, nearly all in halides, and a like calculation of neutral oxygen vacancies was 0.8 eV off."}}, "run_times": {"this_property": ["Our DFT code, r²SCAN single point (20 atoms, 36 k-points): 14 s on 4 vCPUs (Intel Xeon).", "Our DFT code, HSE06 single point with band energies (20 atoms, 24 k-points, bands at 3 k-points): 67 s on 16 vCPUs (Intel Xeon).", "Our DFT code, r²SCAN single point with band energies (20 atoms, 72 k-points, bands at 4 k-points): 19 s on 4 vCPUs (Intel Xeon).", "Our DFT code, r²SCAN DFPT Γ-point phonons, permittivity and Born charges with their ground state (20 atoms, 36 k-points, further k-points of its own for the field's response): 41 s on 16 vCPUs (AMD EPYC).", "pydefect, finite-size charge corrections, 12 runs: 2 to 3 s each on 4 vCPUs (AMD EPYC), summing to 32 s.", "Its runs, timed or not, include those on the perfect crystal, and any on an element, but not those behind its hull of competing phases."]}}